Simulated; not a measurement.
{"formula": "C20H44Li2N4", "space_group": "P-1", "property": "spin–orbit splittings at the band edges", "method": {"name": "r²SCAN with spin–orbit coupling", "program": "dft", "known_error": "In our tests on 11 semiconductors with no atom heavier than tellurium, r²SCAN's split-off energies were typically 5% under the measured ones (in Carrier and Wei, arXiv:cond-mat/0403409), while its gaps are usually too narrow, and its spin splittings have had only one test against measurement (Sakano et al., arXiv:1205.3005)."}, "notes": ["The bands, and so the gap, were made self-consistent with spin–orbit coupling, with no atom moved.", "The crystal has an inversion, which with time reversal keeps every level twofold, so no band's spins are split.", "Coordinates of k are in the reciprocal axes of the conventional cell.", "The remaining notes are on the crystal's structure and ground state.", "The gap in r²SCAN+rVV10 is typically 20 to 30% too narrow, by our tests."], "structure": {"cell": {"a": 7.674, "b": 8.805, "c": 9.04, "alpha": 108.26, "beta": 111.68, "gamma": 91.66}, "sites": [["Li", "2i", 0.0519, 0.3752, 0.0087], ["C", "2i", 0.0004, 0.4388, 0.6948], ["C", "2i", 0.043, 0.2803, 0.5921], ["C", "2i", 0.0923, 0.0109, 0.9886], ["C", "2i", 0.1399, 0.8369, 0.5296], ["C", "2i", 0.1853, 0.5558, 0.8068], ["C", "2i", 0.2572, 0.2382, 0.2498], ["C", "2i", 0.2627, 0.8544, 0.4348], ["C", "2i", 0.2862, 0.6871, 0.3296], ["C", "2i", 0.3513, 0.191, 0.0186], ["C", "2i", 0.4223, 0.709, 0.2486], ["N", "2i", 0.1058, 0.5856, 0.2078], ["N", "2i", 0.1878, 0.1803, 0.0639], ["H", "2i", 0.0647, 0.9706, 0.8536], ["H", "2i", 0.0854, 0.5089, 0.4011], ["H", "2i", 0.1257, 0.3059, 0.5241], ["H", "2i", 0.1324, 0.2267, 0.6822], ["H", "2i", 0.1105, 0.9549, 0.5938], ["H", "2i", 0.1389, 0.2401, 0.2889], ["H", "2i", 0.1625, 0.6755, 0.8745], ["H", "2i", 0.1884, 0.9346, 0.0448], ["H", "2i", 0.1958, 0.9189, 0.3473], ["H", "2i", 0.2186, 0.7887, 0.6291], ["H", "2i", 0.2614, 0.5736, 0.7309], ["H", "2i", 0.2784, 0.5091, 0.9014], ["H", "2i", 0.3062, 0.1407, 0.8811], ["H", "2i", 0.3332, 0.362, 0.3018], ["H", "2i", 0.3532, 0.1608, 0.3032], ["H", "2i", 0.359, 0.6293, 0.425], ["H", "2i", 0.3651, 0.7728, 0.1592], ["H", "2i", 0.4018, 0.9268, 0.5244], ["H", "2i", 0.4165, 0.3176, 0.0637], ["H", "2i", 0.4494, 0.5925, 0.1792], ["H", "2i", 0.4605, 0.1249, 0.077], ["H", "2i", 0.4412, 0.2201, 0.6548]], "relaxed_in": "r²SCAN+rVV10", "starting_structure": "a measured one from the Crystallography Open Database"}, "values": {"r²SCAN_gap_without_the_coupling_eV": 3.47, "r²SCAN_gap_with_the_coupling_eV": 3.47, "valence_top_at": "zone-boundary point k = (0, 0.5, 0)", "conduction_bottom_at": "near k = (0.42, −0.04, 0.12)", "valence_spin_splitting_meV": 0, "valence_spin_splitting_coefficient_α_eV_Å": 0, "conduction_spin_splitting_meV": 0, "conduction_spin_splitting_coefficient_α_eV_Å": 0}, "ground_state": {"method": "r²SCAN+rVV10", "program": "dft", "energy_above_hull_meV_per_atom": 102, "magnetic_order": "none"}, "notes_on_the_results": {"notes": ["Without the coupling, neither edge is a threefold level that lies clear of the other bands, so no split-off energy is given.", "The remaining notes are on the crystal's structure and ground state.", "Its volume ends 6% smaller than in the measured structure from which it began. The calculation leaves out thermal and zero-point expansion."]}, "run_times": {"this_property": ["r²SCAN single point, 2 runs (70 atoms): 7 s (3×3×3 k-mesh) and 21 s (80 k-points) on 16 vCPUs (AMD EPYC).", "r²SCAN single point with band energies, 3 runs (70 atoms, 3×3×3 k-mesh): from 16 s (bands at 59 k-points) to 35 s (bands at 107 k-points) on 16 vCPUs (AMD EPYC), summing to 73 s.", "r²SCAN+SOC single point with band energies (70 atoms, 3×3×3 k-mesh, with a search for the band edges over many further k-points): 35 s on 16 vCPUs (AMD EPYC).", "Together these used 36 vCPU-minutes."]}}